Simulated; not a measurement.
{"formula": "Y5HfN6", "space_group": "C2/m", "property": "optical response and colour of a metal", "method": {"name": "r²SCAN", "program": "dft", "known_error": "In our tests on 21 metals, its reflectance near 633 nm missed the measured one by 4 percentage points in the median, but by 19 to 28 in copper, TiN and AuAl₂, and in an earlier test by 38 in VN."}, "notes": ["The spectrum is that of independent particles, without local fields or spin–orbit coupling. The free electrons' damping isn't calculated, but taken as 0.1 eV. The transitions between bands are smeared by 0.1 eV, and their lifetimes, which would smooth peaks and dips, are left out.", "A reflectance is a flat surface's at normal incidence, and the colour is that of its mirror reflection in daylight. They and ε are means over polarisations. The film is free-standing and has that mean ε, and the sunlight is AM1.5G. The sphere is far smaller than the wavelength, and a value for a range is a mean over photon energy.", "The lowest plasmon is taken as the first energy at which ε₁ rises through zero with an ε₂ under 2, or under 5 if that zero is sharp. The strongest peak of energy loss can lie far higher."], "structure": {"cell": {"a": 5.904, "b": 10.227, "c": 5.9, "beta": 109.48}, "sites": [["Y", "2a", 0, 0, 0], ["Y", "4g", 0, 0.334, 0], ["Y", "4h", 0, 0.1666, 0.5], ["Hf", "2d", 0, 0.5, 0.5], ["N", "4i", 0.2632, 0, 0.7404], ["N", "8j", 0.2385, 0.3416, 0.7401]], "relaxed_in": "r²SCAN", "starting_structure": "a calculated one from the Alexandria database"}, "values": {"unscreened_plasma_energy_of_free_electrons_eV": 3.91, "least_unscreened_plasma_energy_over_polarisations_eV": 3.71, "polarisation_of_plasmon_and_onset": "in the direction in which the crystal conducts best", "lowest_plasmon_eV": 1.54, "interband_onset_eV": null, "width_of_clear_window_above_plasmon_eV": 0.85, "reflectance_percent": {"450 nm": 25, "550 nm": 17, "633 nm": 10, "650 nm": 8}, "permittivity_at_633_nm": {"ε1": 3.6, "ε2": 0.31}, "interband_ε2": {"0.5 eV": 9.2, "0.75 eV": 2.0, "1 eV": 0.81, "1.25 eV": 0.4, "1.5 eV": 0.24, "2 eV": 0.1, "3 eV": 4.5, "5 eV": 3.9}, "colour_CIELAB": {"L*": 48, "a*": -8, "b*": -15, "C*": 17}, "sunlight_absorbed_by_an_opaque_piece_percent": 60, "daylight_through_a_10_nm_film_percent": 87, "width_of_hyperbolic_range_eV": 0.0, "absorption_of_a_small_sphere_in_water_um2_per_um3": {"400 to 700 nm": 4.8, "700 to 1350 nm": 26}, "mean_interband_ε2_from_800_to_2500_nm": 1.6}, "ground_state": {"method": "r²SCAN", "program": "dft", "energy_above_hull_meV_per_atom": 0, "magnetic_order": "none"}, "notes_on_the_results": {"notes": ["The free electrons' plasma energy is 3.91 eV (4.2 at 44° from a, 3.8 at 25° from c and 3.7 along b). The plasmon is given for light polarised in the direction in which the crystal conducts best. With the transitions between bands, the lowest plasmon lies at 1.54 eV, where that polarisation's ε₁ rises through zero and ε₂, with the free electrons' part, is 0.55.", "Up to 8 eV, the mean ε₂ of the transitions between bands has a local peak of 5.2 at 3.5 eV. For light polarised in the direction in which the crystal conducts best, the ε₂ of the transitions between bands is already over 1 at 0.3 eV, the lowest energy that is looked at, so no onset is given. But it falls under 1 higher up. Counting only energies below 5 eV, it stays there longest from 0.50 eV, and that stretch ends at 2.38 eV. It stays under 1 from the plasmon up to 2.38 eV, which is a clear window of 0.85 eV.", "Between 0.5 and 5 eV, a small sphere of it in water absorbs with its most prominent peak at 1.28 eV, where its cross-section for each volume is 127 μm² per μm³ and ε is −3.6 + 0.95i for the polarisation that absorbs most. The sphere's plasmon needs ε₁ near −3.5 and a small ε₂.", "The remaining notes are on the crystal's structure and ground state.", "The ground state's Fermi level lies about 1.3 eV above a gap of about 0.4 eV, with 1 electron between them for every 12 atoms."]}, "run_times": {"this_property": ["r²SCAN single point with independent-particle optics (12 atoms, 360 k-points, 83 empty bands): 39 min on 16 vCPUs (AMD EPYC)."]}}